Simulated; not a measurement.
{"formula": "Ti2Nb3Pd", "space_group": "P-1", "property": "electric field gradients and quadrupole couplings", "method": {"name": "r²SCAN", "program": "our DFT code", "known_error": "In our tests on 74 crystals, none a known magnet or with a U, 83 quadrupole couplings lay typically 10% from the measured ones, but small ones can be far off, and in four salts with nearly degenerate d orbitals Fe's Mössbauer splittings were mostly 1.6 to 3 times too large."}, "notes": ["The gradients are for atoms at rest. Vzz is the tensor's principal value of largest size. A coupling is the size of eQVzz/h, for the isotope's tabulated quadrupole moment Q (Stone, IAEA, INDC(NDS)-0833, 2021). A site's number counts its element's sites in the structure's order.", "The gradient at Pd is what is left of large parts that cancel. In our repeats of gradients over 0.3 × 10²¹ V/m² that passed our other checks, our DFT code's and VASP's sizes differed by over a quarter at 3 of 36 sites of Pd and 12 of 55 of Pt.", "The gradients are those of the magnetic state, whose order, uneven filling of the orbitals or slight distortion can give a site a gradient or an asymmetry that the structure's symmetry forbids. Where it makes a site's atoms differ, the largest is given. An NQR line leaves out the hyperfine field of that order, which would split it."], "caution": "Some of these results are doubtful; see the notes after them.", "structure": {"cell": {"a": 2.804, "b": 7.936, "c": 9.579, "alpha": 106.37, "beta": 95.22, "gamma": 90.75}, "sites": [["Ti", "2i", 0.1343, 0.3781, 0.3785], ["Ti", "2i", 0.2159, 0.955, 0.6204], ["Nb", "2i", 0.0431, 0.7947, 0.131], ["Nb", "2i", 0.2916, 0.5436, 0.8752], ["Nb", "2i", 0.3768, 0.1258, 0.1339], ["Pd", "2i", 0.4626, 0.7108, 0.3838]], "relaxed_in": "r²SCAN", "starting_structure": "a calculated one from the Alexandria database"}, "values": {"sites": {"Ti1": {"Vzz_1e21_V_per_m2": -2.08, "asymmetry": 0.58, "isotope": "49Ti", "quadrupole_coupling_size_MHz": 12.4, "highest_NQR_line_MHz": 2.57}, "Ti2": {"Vzz_1e21_V_per_m2": -2.05, "asymmetry": 0.69, "isotope": "49Ti", "quadrupole_coupling_size_MHz": 12.3, "highest_NQR_line_MHz": 2.49}, "Nb1": {"Vzz_1e21_V_per_m2": 5.2, "asymmetry": 0.53, "Vzz_axis": "at 52° to its shortest bond (to Nb)", "isotope": "93Nb", "quadrupole_coupling_size_MHz": 40.2, "highest_NQR_line_MHz": 6.55}, "Nb2": {"Vzz_1e21_V_per_m2": 5.01, "asymmetry": 0.15, "Vzz_axis": "at 44° to its shortest bond (to Nb)", "isotope": "93Nb", "quadrupole_coupling_size_MHz": 38.7, "highest_NQR_line_MHz": 6.45}, "Nb3": {"Vzz_1e21_V_per_m2": -1.65, "asymmetry": 0.75, "Vzz_axis": "at 22° to its shortest bond (to Ti)", "isotope": "93Nb", "quadrupole_coupling_size_MHz": 12.8, "highest_NQR_line_MHz": 2.03}, "Pd": {"Vzz_1e21_V_per_m2": 2.31, "asymmetry": 0.71, "isotope": "105Pd", "quadrupole_coupling_size_MHz": 36.8, "highest_NQR_line_MHz": 10.2}}}, "ground_state": {"method": "r²SCAN", "program": "our DFT code", "energy_above_hull_meV_per_atom": 92, "magnetic_order": "ferrimagnetic", "kind_of_order_is_decided_in_this_method": false}, "notes_on_the_results": {"notes": ["By Löwdin's projections, Nb1's d orbitals hold 4.40 electrons, and dxy + dx²−y² − (dxz + dyz)/2 − dz² is −0.02, with z along the axis of Vzz; Nb2's d orbitals hold 4.40 electrons, and dxy + dx²−y² − (dxz + dyz)/2 − dz² is −0.03, with z along the axis of Vzz; Nb3's d orbitals hold 4.44 electrons, and dxy + dx²−y² − (dxz + dyz)/2 − dz² is +0.03, with z along the axis of Vzz. These counts move charge from anions to cations, so they compare only between sites with like neighbours, and to about 0.03 electron. A positive imbalance makes Vzz more positive, but uneven p orbitals, which aren't counted, often outweigh it.", "At Ti1, Ti2 and Pd, a coarser mesh of k-points may change the gradient by up to a quarter, or by 0.04 × 10²¹ V/m² where it is small.", "The remaining notes are on the crystal's structure and ground state.", "DFT often gives a metal weak moments that the real one lacks, so this one's may not be real."]}, "run_times": {"this_property": ["Our DFT code, r²SCAN single point with electric field gradients, 2 runs (12 atoms, spin-polarised): 58 s (500 k-points) and 3.1 min (1,008 k-points) on 16 vCPUs.", "Our DFT code, r²SCAN single point (12 atoms, 500 k-points, spin-polarised): 78 s on 16 vCPUs (AMD EPYC).", "Together these used 85 vCPU-minutes."]}}